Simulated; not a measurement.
{"formula": "CsZn2TlSb2", "space_group": "P-3m1", "property": "refractive index and optical absorption", "method": {"name": "r²SCAN+rVV10 by independent particles, moved to HSE06's gap, without excitons, local fields, phonons or spin–orbit coupling", "program": "dft", "known_error": "In our tests on 54 crystals with direct gaps over 1.2 eV, it missed the refractive index measured below the gap by 3% on average, while Abbe numbers were about a quarter too high, and absorption near the edge was often only half the measured."}, "notes": ["If p, d or f levels of Tl and Sb form a band edge, spin–orbit coupling mixes them, which can brighten a weak or forbidden transition, though not one that parity forbids.", "The remaining notes are on the crystal's structure and ground state.", "Without spin–orbit coupling, a narrow gap in r²SCAN+rVV10 of a compound of Sb, Te, Hg or Tl can be too wide as well as too narrow.", "With spin–orbit coupling a gap in r²SCAN+rVV10 is usually too narrow, so it needn't be nearer the real one than the gap without."], "caution": "Some of these results are doubtful; see the notes after them.", "structure": {"cell": {"a": 4.517, "c": 10.877}, "sites": [["Cs", "1a", 0, 0, 0], ["Zn", "2d", "1/3", "2/3", 0.285], ["Tl", "1b", 0, 0, 0.5], ["Sb", "2d", "1/3", "2/3", 0.7272]], "relaxed_in": "r²SCAN+rVV10", "starting_structure": "a calculated one from the Alexandria database"}, "values": {"refractive_index_at_long_wavelengths": 3.56, "electronic_permittivity": 12.6, "refractive_index_at_589_nm": 5.05, "refractive_index_at_589_nm_by_polarisation": {"across c": 5.56, "along c": 3.88}, "birefringence_at_long_wavelengths": 0.763, "birefringence_at_589_nm": 1.681, "abbe_number": null, "onset_of_direct_absorption_at_1_per_μm_eV": 1.19, "onset_above_band_gap_eV": 0.5, "onset_of_direct_absorption_at_10_per_μm_eV": 1.7, "direct_absorption_at_589_nm_per_μm": 31, "efficiency_of_an_ideal_solar_cell_0.5_μm_thick_by_direct_absorption_percent": 15.4}, "ground_state": {"method": "r²SCAN+rVV10", "program": "dft", "energy_above_hull_meV_per_atom": 23, "magnetic_order": "none"}, "notes_on_the_results": {"notes": ["Every transition is moved up by 0.23 eV, which makes the least direct gap 1.04 eV, as in HSE06. The band gap in HSE06 is 0.69 eV, and without phonons nothing is absorbed between the two.", "The transition across r²SCAN+rVV10's least direct gap, at A, is weak: its Kane energy 2|p|²/m is 0.70 eV, as a mean over polarisations (0.00 across c and 2.1 along c). The first transition at that point whose mean Kane energy is 1 eV or more lies 0.17 eV higher.", "The polarisations' onsets lie close together: their spread, from where one reaches 1 per μm to where all do, is 0.03 eV.", "Up to 8 eV, the mean ε₂, smoothed by 0.1 eV, has a peak of 19 at 2.5 eV.", "Light of 589 nm lies above the direct gap, so the index there is the real part of a complex one, which we haven't tested and which can change fast with the wavelength. The mean index doesn't rise from 656 nm to 486, where it is 4.34 and 3.76, so it has no Abbe number.", "Sunlight (AM1.5G) offers 60.9 mA/cm² above the band gap of 0.69 eV, of which a film 500 nm thick on a mirror, with no reflection at its front, absorbs 41.2 by direct transitions. With only the radiative loss of a perfect absorber with that gap, a film's efficiency would be 15.4%. With so indirect a gap a real film also absorbs with a phonon's help, as silicon does, and could be far more efficient.", "Spin–orbit coupling, which is left out, narrows the least direct gap by 0.13 eV, and may move the onsets by as much.", "The onsets share the error of HSE06's gap. In our tests on 27 semiconductors to which it gave under 1 eV, HSE06 missed the measured gap by 0.2 eV on average."]}, "run_times": {"this_property": ["HSE06 single point with band energies (6 atoms, 72 k-points, bands at 2 k-points): 17 s on 16 vCPUs (Intel Xeon).", "r²SCAN+rVV10 single point with independent-particle optics (6 atoms, 243 k-points, 72 bands, k·p interpolation between the k-points): 33 s on 4 vCPUs (Intel Xeon).", "r²SCAN+rVV10 single point with independent-particle optics (6 atoms, 243 k-points, 1 k-point for the optics, 11 empty bands): 20 s on 4 vCPUs (Intel Xeon).", "Together these used 8.1 vCPU-minutes."]}}